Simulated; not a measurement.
{"film": "amorphous In–Zn oxide (In:Zn = 2:1)", "defect": "one N in place of an O", "series": "N atoms in place of O in amorphous In–Zn oxide (In:Zn = 2:1), from site to site", "method": "Plane-wave PAW DFT in our DFT code, at the one k-point (¼, ¼, ¼) and at the film's own fixed lattice. r²SCAN found the structures, with the middle of a smooth cutoff at 330 eV in the searches and then at 540 eV. HSE06, DD-PBE0 and HISS are single points at those structures, at 510 eV. DD-PBE0 has 1/ε∞ = 0.246 of exact exchange, by the film's calculated ε∞, and HISS is a double range-separated hybrid. An even number of electrons was relaxed without spin, and then tested for a lower magnetic state in r²SCAN, but not in the hybrids. \"HSE06, relaxed\" is no single point, but has each structure converged again in HSE06. At each charge DFT relaxed starting structures about the site. Where a first round of those gave a form of the wanted sort, with an even number of electrons, a learned potential proposed more. The lowest form of that sort was taken, which needn't be the lowest in the cell. Where hops were searched, it then settled, step by step, into any lower minimum that it reaches with its charge kept, either over less than 0.2 eV or, if that minimum is no hop away, by a way no higher than its lowest hop. The film wasn't annealed about it. At −1 it's the ion N³⁻ at the chosen O's site, or within 2.5 Å of it. At 0 that N has one hole, and at +1 it's bonded to a neighbouring O, wherever the two then lie. A lone N with two holes, or one that is bonded to several O, wasn't searched. A single hole counts as trapped if two atoms have at least 0.45 of its spin in r²SCAN, by Hirshfeld's moments. r²SCAN tends to spread a hole, and to distort the film too little about it. It may find none where a hybrid would, and the hybrids' single points may bind one too weakly. That, or a missed form, would make the correlation energy U too low. A formation energy has the Fermi level at the same method's conduction edge, counts N from ½N₂ and O from ½O₂ at rest, and has Kumagai and Oba's correction for a charge's images. A level (q/q′) is the Fermi level at which those charges' lowest forms tie. Unless they say otherwise, levels are counted from the same method's conduction edge in the perfect cell, with its atoms at rest, so a positive one is in the band. The valence edge is that cell's highest filled level, and a level under it means that the holes would rather be in the band. Two charges' forms may lie at different places, and what is calculated from both then includes the energy of that move. The edges are from a 2×2×2 mesh through Γ. Electrons that spread over more than a quarter of the atoms are the band's, and give no value. Atoms' charges and spins, lengths and harmonic wavenumbers are r²SCAN's, the last with all but the defect's own atoms held. A free energy adds the ideal gases, those atoms' modes and an O₂'s spin states, less the chosen O's three modes for each O of the film that those atoms include or replace, and no other change in the film's vibrations or edges. To see whether the glass itself had relaxed, each of r²SCAN's forms was undone and relaxed, which can miss a gain. A form one hop away wasn't, and may include one. It's the end of a hop that was recorded, and others may end lower. In, Ga and Zn count as bonded to O, F or N within 2.65, 2.35 and 2.5 Å, and to Cl within 0.35 more. Two anions are bonded within 2.1 Å, or 2.3 with Cl. A metal's count of O leaves out an added O₂. Its bond to O is broken or made if it passes that length by 0.15 Å on both sides. Coordinates are in Å from the middle of the defect's anions, or from the O that has most of a lone hole, as are a form's distances to the chosen site and to other forms. The film's change leaves out any atom that is added or taken out, with its bonds.", "film's_making": "The film is modelled by 8 cubic, periodic and stoichiometric cells of 168 atoms, with no surface and no hydrogen of their own. A learned potential cooled each from a melt, at 30 K/ps from 1,900 to 700 K, at no pressure. Most compositions were cooled more slowly, but those like this one then tend to crystallise. r²SCAN relaxed the cells to zero pressure, though a cube keeps a shear stress of about 1 GPa, and aged them: it put a vacancy (neutral, and +2) or a proton at each O, or a hydride beside each metal atom, relaxed, undid that and relaxed again, and kept any form that was over 0.04 eV lower with no O–O or metal–metal bond. A wider search can still find lower ones. A sputtered or ALD film isn't made so, and its structure may differ.", "known_errors": "At 30 sites of ten such defects in three compositions, r²SCAN's search was repeated with up to twice the starts and other random shakes. Of their 55 forms, 51 kept their energy within 0.05 eV. The other four differed by 0.3 to 0.5 eV (20 to 35% of r²SCAN's mean gap), two each way, so a search can miss a lower form. In cells four times as large, relaxed again in r²SCAN at the lower cutoff and with no new search, 55 formation energies moved by 0.13 eV, and 39 levels by 0.12 (root mean squares; both about 9% of that gap). Those of charged added O, of two holes and of two trapped electrons moved by up to 0.5. At the same structures, 16 r²SCAN levels differed in VASP by 0.04 eV, and 47 formation energies by 0.08 (root mean squares; 3 and 6% of that gap). From each method's conduction edge, 27 two-electron levels of added O, and of N, F or Cl in an O's place, lay on average 0.60 eV higher in r²SCAN than in the RPA with G₀W₀'s edge, and 0.42 higher in HSE06 (20 and 14% of G₀W₀'s gap). DD-PBE0's and HISS's differed from the RPA's by 2 and 4% of it (root mean squares).", "lab_check": "No energy or level of this defect in an amorphous film was compared with a measurement, so those and their trends with composition are unchecked. In crystals, the enthalpies of making Zn₃N₂, GaN and InN from their metals' oxides and N₂, with O₂ given off, were compared with measured ones, at 298 K and with r²SCAN's harmonic modes. HSE06's were 8% too low (0.39 eV for each N; a root mean square), which misses our bar of 0.2 eV, DD-PBE0's 8%, r²SCAN's 6% and HISS's 3%. HSE06's changes between metals were off by 22% of the measured changes, within our bar of 50%. In crystalline ZnO, the (0/−1) level's depth under the conduction edge was compared with a measured optical threshold. HSE06's was 45% too shallow (0.95 eV), which misses our bar of 0.3 eV, r²SCAN's 72%, DD-PBE0's 30% and HISS's 27%, though a threshold can overstate a level's depth. There HSE06 puts most of the neutral form's hole on N, as is observed. The level's change between oxides is unchecked. HSE06's gap of amorphous InGaZnO₄ is 21% under measured ones, and DD-PBE0's and HISS's are 8 to 9% over.", "cell": {"atoms": "In48 Zn24 O96", "side_Å": 13.02, "film's_density_g/cm³": 6.48}, "site": "cell 4, site 82 (In2Zn2), an O that was chosen at random, apart from its cell's others", "that_O_in_the_perfect_film": {"its_metals_(and_how_many_O_each_has)": "Zn at 2.07 Å (4 O), Zn at 2.10 Å (5 O), In at 2.17 Å (6 O), In at 2.32 Å (6 O)", "Bader_charge_e": -1.29, "electron's_potential_energy_over_the_mean_at_O_eV": 0.24, "atoms_within_3.5_Å_of_it_xyz": "O 0.00 0.00 0.00; Zn 0.10 1.36 1.57; Zn -0.43 1.62 -1.26; In 2.10 -0.54 -0.07; In -1.65 -1.04 1.26; O 0.31 2.75 0.20; O -1.85 1.00 1.94; In -1.56 -1.68 -1.83; O 2.08 -0.30 2.10; O -1.41 -2.70 -0.02; O -1.70 0.24 -2.54; O 1.59 -2.70 -0.47; O 1.07 1.64 -2.68; O -0.32 -2.05 2.73; O 3.12 1.45 -0.60"}, "cell's_gap_eV": {"r²SCAN": 0.88, "HSE06": 1.9, "DD-PBE0": 2.55, "HISS": 2.79, "HSE06, relaxed": 1.97}, "calculated_static_permittivity_in_the_correction": 14.2, "charges": [{"charge": "+1", "starting_structures": "33", "it_is": "N bonded to an O", "bonds": ["O–N at 1.517 Å"], "its_anions": [{"atom": "O", "its_metals_(and_how_many_O_each_has)": "In at 2.08 Å (5 O), In at 2.11 Å (5 O)", "Bader_charge_e": -0.91}, {"atom": "N", "its_metals_(and_how_many_O_each_has)": "Zn at 2.01 Å (4 O), Zn at 2.07 Å (3 O), In at 2.16 Å (5 O)", "Bader_charge_e": -0.84}], "from_the_chosen_site_Å": 0.68, "film's_change": {"furthest_move": "O by 1.69 Å", "move_over_0.5_Å": "3 O and 1 In", "bonds_broken": "1 In–O", "bonds_made": "1 In–O"}, "atoms_within_3.5_Å_xyz": "O -0.40 -0.64 -0.04; N 0.40 0.64 0.04; In -1.71 -0.47 1.57; In 2.48 0.06 0.14; Zn -0.06 2.23 -1.12; Zn 0.38 1.80 1.75; In -1.32 -1.18 -1.86; O 1.90 -2.12 -0.21; O -1.44 0.76 -2.51; O -1.60 1.54 2.18; O -0.49 -2.12 2.34; In 0.28 -3.24 0.57; O 2.30 0.29 2.41; O 0.63 3.29 0.45; O -3.36 -0.46 0.32; O 0.33 -1.93 -2.88", "its_own_atoms'_wavenumbers_cm⁻¹": [767, 570, 546, 433, 394, 282], "highest_filled_Kohn–Sham_level,_where_it's_over_the_valence_edge_and_lies_at_the_defect,_from_the_conduction_edge_eV": {"r²SCAN": -0.36, "HSE06": -1.28, "DD-PBE0": -1.93, "HISS": -2.1, "HSE06, relaxed": -1.25}, "formation_energy_eV": {"r²SCAN": 5.13, "HSE06": 5.09, "DD-PBE0": 5.4, "HISS": 5.6, "HSE06, relaxed": 5.11}, "of_which_the_images'_correction_in_r²SCAN_eV": 0.06, "to_add_for_a_free_energy_eV": {"against": "1 bar of N₂ and 0.2 bar of O₂"}}, {"charge": "0", "starting_structures": "9, of which 1 shared their charge with a band, or had no bond to hold it", "its_anions": [{"atom": "N", "its_metals_(and_how_many_O_each_has)": "Zn at 2.06 Å (4 O), Zn at 2.08 Å (3 O), In at 2.20 Å (5 O), In at 2.37 Å (5 O)", "Bader_charge_e": -1.22, "spin": 0.62}], "atoms_with_at_least_0.1_of_the_hole's_spin": [{"atom": "N", "its_metals_(and_how_many_O_each_has)": "Zn at 2.06 Å (4 O), Zn at 2.08 Å (3 O), In at 2.20 Å (5 O), In at 2.37 Å (5 O)", "Bader_charge_e": -1.22, "spin": 0.62, "is_the_defect's_own_atom": true}, {"atom": "O", "its_metals_(and_how_many_O_each_has)": "Zn at 1.93 Å (4 O), Zn at 1.95 Å (4 O), Zn at 1.96 Å (3 O), Zn at 2.01 Å (4 O)", "Bader_charge_e": -1.24, "spin": 0.12, "from_the_first_Å": 2.67, "is_the_defect's_own_atom": false}], "from_the_chosen_site_Å": 0.05, "film's_change": {"furthest_move": "O by 0.10 Å"}, "atoms_within_3.5_Å_xyz": "N 0.00 0.00 0.00; Zn -0.43 1.58 -1.25; Zn 0.12 1.26 1.65; In 2.14 -0.52 -0.04; In -1.68 -1.02 1.32; O 0.33 2.64 0.27; In -1.56 -1.68 -1.81; O -1.86 1.02 2.01; O -1.37 -2.66 0.02; O 2.09 -0.29 2.18; O -1.72 0.22 -2.57; O 1.60 -2.70 -0.45; O 1.08 1.67 -2.68; O -0.32 -2.07 2.77", "formation_energy_eV": {"r²SCAN": 4.61, "HSE06": 4.73, "DD-PBE0": 4.74, "HISS": 4.87, "HSE06, relaxed": 4.72}}, {"charge": "−1", "starting_structures": "23", "it_is": "a nitride ion", "its_anions": [{"atom": "N", "its_metals_(and_how_many_O_each_has)": "Zn at 2.04 Å (4 O), Zn at 2.13 Å (3 O), In at 2.18 Å (5 O), In at 2.28 Å (5 O), In at 2.45 Å (4 O)", "Bader_charge_e": -1.53}], "from_the_chosen_site_Å": 0.23, "film's_change": {"furthest_move": "In by 0.27 Å"}, "atoms_within_3.5_Å_xyz": "N 0.00 0.00 0.00; Zn -0.28 1.70 -1.10; Zn 0.20 1.37 1.62; In 2.13 -0.48 0.05; In -1.50 -0.96 1.42; In -1.27 -1.45 -1.51; O 0.48 2.85 0.36; O -1.75 1.13 2.12; O -1.64 0.29 -2.54; O -1.37 -2.74 0.18; O 2.23 -0.25 2.24; O 1.72 -2.68 -0.34; O 1.20 1.75 -2.58; O -3.28 -0.79 0.12", "its_own_atoms'_wavenumbers_cm⁻¹": [508, 490, 383], "highest_filled_Kohn–Sham_level,_where_it's_over_the_valence_edge_and_lies_at_the_defect,_from_the_conduction_edge_eV": {"r²SCAN": -0.29, "HSE06": -1.16, "DD-PBE0": -1.81, "HISS": -1.9, "HSE06, relaxed": -1.27}, "formation_energy_eV": {"r²SCAN": 4.54, "HSE06": 4.35, "DD-PBE0": 4.07, "HISS": 4.21, "HSE06, relaxed": 4.3}, "of_which_the_images'_correction_in_r²SCAN_eV": 0.1, "to_add_for_a_free_energy_eV": {"against": "1 bar of N₂ and 0.2 bar of O₂", "100 °C": -0.05}}], "between_the_charges'_forms_in_r²SCAN_Å": {"+1 and 0": 0.7, "+1 and −1": 0.5, "0 and −1": 0.2}, "levels_from_the_conduction_edge_eV": {"(+1/−1)": {"r²SCAN": -0.3, "HSE06": -0.37, "DD-PBE0": -0.66, "HISS": -0.69, "HSE06, relaxed": -0.41}, "(+1/0)": {"r²SCAN": -0.51, "HSE06": -0.36, "DD-PBE0": -0.65, "HISS": -0.73, "HSE06, relaxed": -0.39}, "(0/−1)": {"r²SCAN": -0.08, "HSE06": -0.39, "DD-PBE0": -0.67, "HISS": -0.66, "HSE06, relaxed": -0.42}}, "those_levels_over_the_valence_edge_eV": {"(+1/−1)": {"r²SCAN": 0.59, "HSE06": 1.52, "DD-PBE0": 1.89, "HISS": 2.09, "HSE06, relaxed": 1.56}, "(+1/0)": {"r²SCAN": 0.37, "HSE06": 1.54, "DD-PBE0": 1.89, "HISS": 2.05, "HSE06, relaxed": 1.58}, "(0/−1)": {"r²SCAN": 0.81, "HSE06": 1.51, "DD-PBE0": 1.88, "HISS": 2.13, "HSE06, relaxed": 1.55}}, "correlation_energy_U,_the_second_electron's_level_less_the_first's_eV": {"r²SCAN": 0.44, "HSE06": -0.02, "DD-PBE0": -0.01, "HISS": 0.08, "HSE06, relaxed": -0.03}, "stablest_of_these_charges_at_the_conduction_edge,_before_any_hop": {"r²SCAN": "−1", "HSE06": "−1", "DD-PBE0": "−1", "HISS": "−1", "HSE06, relaxed": "−1"}, "those_methods_agree_on_it": true, "formation_energy_of_this_site's_bare_vacancy,_before_any_settling_elsewhere,_by_charge_eV": {"+2": {"r²SCAN": 2.16, "HSE06": 2.1, "DD-PBE0": 2.69, "HISS": 2.97, "HSE06, relaxed": 2.18}}, "energy_of_filling_it_from_½N₂,_with_electrons_at_the_conduction_edge_eV": {"from charge +2 to −1": {"r²SCAN": 2.38, "HSE06": 2.24, "DD-PBE0": 1.38, "HISS": 1.24, "HSE06, relaxed": 2.11}}, "notes": ["At charge −1, in r²SCAN, the highest filled level lies over the conduction edge or within 0.3 eV of it, so in a larger cell the band may take its electrons."], "note_on_the_runs": "A run of rough relaxations has up to four, with the time of all and the steps of the longest.", "run_times": ["rough r²SCAN relaxations of a search, in our DFT code, 35 runs (168 atoms): 55 to 2,663 s each on 4 vCPUs (AMD EPYC, Intel Xeon).", "relaxations with a learned potential, and not DFT, 2 runs (168 atoms): 6 s each on one shared H100.", "r²SCAN relaxation and single point, in our DFT code, 5 runs (168 atoms): 150 to 286 s each on 8 vCPUs (AMD EPYC).", "single points in HSE06, DD-PBE0, HISS, with the search for lower states, in our DFT code, 3 runs (168 atoms): 42 to 178 s each on one H100.", "HSE06 relaxation and single point, in our DFT code, 3 runs (168 atoms): 25 to 53 s each on one H100.", "r²SCAN force constants by finite differences, in our DFT code, 3 runs (168 atoms): 160 to 825 s each on 8 vCPUs (AMD EPYC, Intel Xeon).", "the molecule N₂ in each method, with its modes, in our DFT code (2 atoms): 221 s on 8 vCPUs (AMD EPYC 9755).", "the molecule O₂ in each method, in our DFT code (2 atoms): 246 s on 8 vCPUs (AMD EPYC).", "single points in HSE06, DD-PBE0, HISS, with the search for lower states, in our DFT code (168 atoms): 42 s on one H200.", "HSE06 relaxation and single point, in our DFT code (168 atoms): 23 s on one H200.", "single points in r²SCAN, HSE06, DD-PBE0, HISS, with the search for lower states, in our DFT code (168 atoms): 123 s on one H200.", "single points in HSE06, with the search for lower states, in our DFT code (168 atoms): 38 s on one H200."]}